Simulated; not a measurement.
{"formula": "BaRhCuSb2", "space_group": "P4/nmm", "property": "optical response and colour of a metal", "method": {"name": "r²SCAN", "program": "dft", "known_error": "In our tests on 21 metals, its reflectance near 633 nm missed the measured one by 4 percentage points in the median, but by 19 to 28 in copper, TiN and AuAl₂, and in an earlier test by 38 in VN."}, "notes": ["The spectrum is that of independent particles, without local fields or spin–orbit coupling. The free electrons' damping isn't calculated, but taken as 0.1 eV. The transitions between bands are smeared by 0.1 eV, and their lifetimes, which would smooth peaks and dips, are left out.", "A reflectance is a flat surface's at normal incidence, and the colour is that of its mirror reflection in daylight. They and ε are means over polarisations. The film is free-standing and has that mean ε, and the sunlight is AM1.5G. The sphere is far smaller than the wavelength, and a value for a range is a mean over photon energy. The dip is the lowest clear local minimum from 390 to 750 nm, and its place is only rough.", "r²SCAN puts the filled d bands of Cu too high, so any transitions from them begin too low, in a true metal by some tenths of an eV.", "The lowest plasmon is taken as the first energy at which ε₁ rises through zero with an ε₂ under 2, or under 5 if that zero is sharp. The strongest peak of energy loss can lie far higher. Over 8 eV ε₁ often grazes zero, so the plasmon can be many eV wide, and another zero could have counted. Its energy hasn't been tested against measurement."], "structure": {"origin_choice": 2, "cell": {"a": 4.721, "c": 10.569}, "sites": [["Ba", "2c", 0.25, 0.25, 0.247], ["Rh", "2a", 0.75, 0.25, 0], ["Cu", "2c", 0.25, 0.25, 0.6245], ["Sb", "2b", 0.75, 0.25, 0.5], ["Sb", "2c", 0.25, 0.25, 0.882]], "relaxed_in": "r²SCAN", "starting_structure": "a calculated one from the Open Quantum Materials Database"}, "values": {"unscreened_plasma_energy_of_free_electrons_eV": 3.92, "least_unscreened_plasma_energy_over_polarisations_eV": 1.43, "polarisation_of_plasmon_and_onset": "across c", "lowest_plasmon_eV": 12.47, "interband_onset_eV": null, "reflectance_percent": {"450 nm": 45, "550 nm": 40, "633 nm": 48, "650 nm": 49}, "permittivity_at_633_nm": {"ε1": -2.3, "ε2": 11}, "dip_in_reflectance": {"wavelength_nm": 550, "reflectance_percent": 40}, "interband_ε2": {"0.5 eV": 62, "0.75 eV": 33, "1 eV": 24, "1.25 eV": 18, "1.5 eV": 15, "2 eV": 10, "3 eV": 9.3, "5 eV": 8.0}, "plasmonic_quality_−ε1/ε2_at_633_nm": 0.22, "colour_CIELAB": {"L*": 71, "a*": 6, "b*": -2, "C*": 6}, "sunlight_absorbed_by_an_opaque_piece_percent": 44, "daylight_through_a_10_nm_film_percent": 41, "width_of_hyperbolic_range_eV": 0.0, "absorption_of_a_small_sphere_in_water_um2_per_um3": {"400 to 700 nm": 22, "700 to 1350 nm": 6.9}, "mean_interband_ε2_from_800_to_2500_nm": 27}, "ground_state": {"method": "r²SCAN", "program": "dft", "energy_above_hull_meV_per_atom": 93, "magnetic_order": "none"}, "notes_on_the_results": {"notes": ["The free electrons' plasma energy is 3.92 eV (4.7 across c and 1.4 along c). The plasmon is given for light polarised across c, where the crystal conducts best. That polarisation's ε₁ first rises through zero at 3.34 eV, but with an ε₂ of 6.9 that is too damped to count as a plasmon. The lowest zero that is sharp, or has little loss, is the plasmon at 12.47 eV.", "Up to 8 eV, the mean ε₂ of the transitions between bands has a local peak of 9.1 at 4.7 eV. For light polarised across c, the ε₂ of the transitions between bands is already over 1 at 0.3 eV, the lowest energy that is looked at, so no onset is given. A clear window, in which it stays under 1 just above the plasmon, is looked for only where the plasmon lies under 5 eV.", "At 633 nm, by axis, ε is −4.2 + 11i across c and 1.5 + 9.1i along c. Depending on the polarisation, it reflects 53% across c and 38% along c, a contrast of 16 points by the unrounded values.", "Between 0.5 and 5 eV, a small sphere of it in water absorbs with its most prominent peak at 3.19 eV, where its cross-section for each volume is 42 μm² per μm³ and ε is −1.4 + 6.7i for the polarisation that absorbs most. By 5 eV that cross-section has risen further, to 56. The sphere's plasmon needs ε₁ near −3.5 and a small ε₂.", "From 1.55 eV to 3.33 eV, ε₁ is negative for one polarisation and positive for another, and that is the widest of several such stretches. But to count as hyperbolic it has to be larger in size than ε₂ in both, and no such range is 0.05 eV wide. Within that stretch it comes nearest at 2.09 eV, where ε is −3.3 + 10i across c and 2.6 + 7.5i along c."]}, "run_times": {"this_property": ["r²SCAN single point with independent-particle optics (10 atoms, 256 k-points, 128-point k-mesh for the optics, 164 bands, k·p interpolation between the k-points): 1.7 min on 4 vCPUs (Intel Xeon)."]}}